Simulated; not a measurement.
{"formula": "Ca2Pd3PtSn4", "space_group": "P-4m2", "property": "Bader charges", "method": {"name": "r²SCAN, with Bader's analysis of the density", "program": "our DFT code", "known_error": "In our tests on over 100 crystals, our DFT code's and VASP's mean charges of an element differed by 0.01 e in the median, and by about 0.3 e at most, in perchlorates, where our DFT code's match a calculation with all the electrons."}, "notes": ["Sites are numbered by element in the order of the structure's list, and are given only where an element's atoms differ by 0.05 e or more.", "A Bader charge is not an oxidation state: in a salt it's usually smaller, and in an alloy it also counts how the atoms share the space.", "Our own script averages the atoms' charges, and gives any maximum of the density on a bond between two like atoms of a non-metal or metalloid to those atoms.", "Electrons between the atoms, as in an electride, count as an atom's unless the density has a maximum there.", "The values leave out spin–orbit coupling."], "structure": {"cell": {"a": 4.523, "c": 10.898}, "sites": [["Ca", "2g", 0, 0.5, 0.2418], ["Pd", "1a", 0, 0, 0], ["Pd", "2g", 0, 0.5, 0.6346], ["Pt", "1b", 0.5, 0.5, 0], ["Sn", "1c", 0.5, 0.5, 0.5], ["Sn", "1d", 0, 0, 0.5], ["Sn", "2g", 0, 0.5, 0.8735]], "relaxed_in": "r²SCAN", "starting_structure": "a calculated one from the Alexandria database"}, "values": {"mean_charges_e": {"Ca": 1.46, "Pd": -0.93, "Pt": -1.17, "Sn": 0.26}, "charges_of_unlike_sites_e": {"Pd1": -0.68, "Pd2": -1.05, "Sn1": 0.2, "Sn2": 0.2, "Sn3": 0.31}, "mean_basin_volumes_Å3": {"Ca": 15.2, "Pd": 24.2, "Pt": 26.4, "Sn": 23.4}}, "ground_state": {"method": "r²SCAN", "program": "our DFT code", "energy_above_hull_meV_per_atom": 39, "magnetic_order": "none"}, "run_times": {"this_property": ["Our DFT code, r²SCAN single point with Bader charges (10 atoms, 384 k-points): 39 s on 4 vCPUs (AMD EPYC)."]}}